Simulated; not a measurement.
{"what": "The passage of one Y atom through monolayer 1H-WS₂ with a vacancy of one W and all its six S neighbours.", "series": ["Metals through monolayer 1H-WS₂ with a vacancy of one W and all its six S neighbours (the metal changes)", "Y through openings in monolayer 1H-WS₂ (the opening changes)"], "method": "Plane-wave PAW DFT in our DFT code, with a smooth cutoff about 330 eV, Gaussian smearing of 0.01 eV, a dipole correction and a search for lower electronic states at each minimum and top. Structures, and every value that names no other method, are from r²SCAN+rVV10 on Γ alone, at its own lattice constant. The values of HSE06+rVV10, rev-vdW-DF2, RPBE are single points at those structures, and not their own minima or saddles. HSE06's rVV10 has our DFT code's own fitted damping. RPBE has no dispersion. Each value under energies includes the change that r²SCAN+rVV10 gave on a Γ-centred 3×3 k-mesh. The periodic cell is neutral, with one guest, and the sheet free-standing, with no substrate, metal film or field. Energies are static, with no zero-point or thermal terms, and with collinear spin and no spin–orbit coupling.", "search": "The learned potential PET-MAD-S 1.6 proposed the structures: it dropped the atom on up to ten spots of each face (or of one, where they're alike) and put it at 16 random places in the sheet, all within 3.8 Å of the defect's middle, and relaxed 7 ways through, of which 2 had their minima relaxed in DFT. The minima and tops given here were then relaxed in r²SCAN+rVV10, with every atom free and the cell fixed, the tops by a climbing elastic band. The atom was also dropped into the widest channel in r²SCAN+rVV10 itself. The path is the lowest over all those hops, which may be joined through copies by symmetry. Hops that looked far lower than the highest weren't climbed. No path was tried on which the atom stays behind in place of one of the sheet's, so a lower route may exist.", "lab_check": "The barriers are unchecked, as we found no measured one for a metal's passage through a known opening. Against related measurements, mostly on supported sheets or bulk crystals, r²SCAN+rVV10 missed two of our marks. Taking a top under the free atom's energy plus 0.3 eV as passable, it gave 4 of 5 reported outcomes (3 of them inferred with DFT's help), but not the only one that was blocked, Au at bilayer silica. For K on graphene it gave a binding 46% (0.46 eV) stronger, and a height just over 7% lower, than those on graphite, against marks of 25% and 7%. It met our marks on 6 bond lengths in graphene's holes (1.2% off on average; 4 are EXAFS fits of N-doped carbon powders) and on adatoms' sites and magnetism (5 of 6 right, but not Co's site).", "known_errors": "The search can miss a lower path or minimum. A second one, with other random starts and twice the effort, moved 5 of 58 random cases' barriers by over 0.1 eV: one down by 0.4 eV (53%), and four up by 8 to 14%. Another learned potential led DFT to a barrier over 0.1 eV lower in 2 of 27 (by 4 to 5%), and to such a deeper minimum in 1 of 28 (by 7% of its binding). Cells about twice as large moved 10 barriers by 0.05 eV on average (1.5% of their mean, but 45% of the smallest), and their binding energies by up to 7%, though the cases that depend most on the k-mesh weren't among them. In 4 cases VASP, on the same structures, differed by up to 0.02 eV in the barrier (at most 8%) and up to 0.13 eV in the binding energy (29% of that one).", "definitions": "A minimum counts if the guest has pulled none of the sheet's atoms from its place and lies within 4.6 Å of the defect's axis, or else only where no other was found. A landing is the lowest such one that an atom dropped from that side relaxed into, which can lie within the sheet, or at which the proposed paths stopped at over 2.1 Å from the middle on that side, if the way from there has the same top. A barrier is the path's top over that landing, so it leaves out the energy to get away again afterwards. The binding energy is the free atom's and the empty sheet's, less that of the deepest minimum that counts, which needn't lie on the path. A height is over the sheet's middle plane, as that lies about the atom. The solid metal is hcp Y.", "empty_sheet": {"cell": "W26S48", "unstrained_lattice_constant_A": 3.17, "faces_are_alike": true, "widest_straight_channel_radius_to_the_nuclei_A": 3.11, "cell_moment_muB": {"r²SCAN+rVV10": 4.0, "HSE06+rVV10": 4.0, "rev-vdW-DF2": 2.0, "RPBE": 4.0}, "highest_filled_and_lowest_empty_level_from_the_upper_vacuum_eV": {"r²SCAN+rVV10": [-5.6, -5.21], "HSE06+rVV10": [-5.9, -5.0]}, "about": "This is the lowest form that was found from starts near the plain cut. One whose atoms have hopped to other sites could be lower.", "largest_move_as_the_opening_relaxed_A": 0.34}, "free_atom_moment_muB": {"r²SCAN+rVV10": 1.0, "HSE06+rVV10": 1.0, "rev-vdW-DF2": 1.0, "RPBE": 1.0}, "outcome": "In r²SCAN+rVV10 the opening holds the atom 6.3 eV more tightly than the perfect sheet does, so getting away costs more than passing.", "energies": {"barrier_from_above_eV": {"r²SCAN+rVV10": 0.64, "HSE06+rVV10": 0.65, "rev-vdW-DF2": 0.38, "RPBE": 0.52}, "binding_energy_eV": {"r²SCAN+rVV10": 8.33, "HSE06+rVV10": 8.47, "rev-vdW-DF2": 8.01, "RPBE": 7.42}, "top_over_the_free_atom_eV": {"r²SCAN+rVV10": -7.69, "HSE06+rVV10": -7.82, "rev-vdW-DF2": -7.64, "RPBE": -6.9}, "deepest_minimum_over_the_solid_metal_eV": {"r²SCAN+rVV10": -3.99}, "top_over_the_solid_metal_eV": {"r²SCAN+rVV10": -3.36}, "deepest_minimum_over_an_adatom_on_the_perfect_sheet_eV": {"r²SCAN+rVV10": -6.35, "HSE06+rVV10": -6.63, "rev-vdW-DF2": -6.09, "RPBE": -6.19}, "top_over_an_adatom_on_the_perfect_sheet_eV": {"r²SCAN+rVV10": -5.71, "HSE06+rVV10": -5.97, "rev-vdW-DF2": -5.71, "RPBE": -5.67}}, "agreement": {"barrier_from_above": "The 4 functionals span 0.27 eV (42% of r²SCAN+rVV10's value), and agree on the sign.", "binding_energy": "The 4 functionals span 1.05 eV (13% of r²SCAN+rVV10's value), and agree on the sign.", "top_over_the_free_atom": "The 4 functionals span 0.92 eV (12% of r²SCAN+rVV10's value), and agree on the sign."}, "rates": {"about": "log₁₀ of the passages a second of an atom at the upper landing, by Arrhenius's law with an assumed, and not calculated, attempt frequency of 10¹³ per second. It leaves out getting away on the far side, and the atom's leaving by easier ways.", "at_100_C": {"r²SCAN+rVV10": 4.4, "HSE06+rVV10": 4.2, "rev-vdW-DF2": 7.9, "RPBE": 6.0, "spread_in_decades": 3.6}, "at_400_C": {"r²SCAN+rVV10": 8.2, "HSE06+rVV10": 8.1, "rev-vdW-DF2": 10.2, "RPBE": 9.1, "spread_in_decades": 2.0}}, "landing_from_above": {"height_A": 1.08, "nearest_neighbours_A": {"W": [3.23, 3.23, 3.23, 3.23, 3.23, 3.23]}, "guest_hirshfeld_moment_muB": 0.02, "guest_bader_charge_e": 1.69, "largest_move_of_a_sheet_atom_A": 0.12, "cell_moment_muB": {"r²SCAN+rVV10": 1.0, "HSE06+rVV10": 1.0, "rev-vdW-DF2": 1.0, "RPBE": 1.0}, "highest_filled_and_lowest_empty_level_from_the_upper_vacuum_eV": {"r²SCAN+rVV10": [-5.61, -5.16], "HSE06+rVV10": [-5.88, -4.99]}}, "top_of_the_path": {"height_A": -0.0, "nearest_neighbours_A": {"W": [3.1, 3.1, 3.11, 3.11, 3.12, 3.12]}, "guest_hirshfeld_moment_muB": 0.1, "guest_bader_charge_e": 1.58, "largest_move_of_a_sheet_atom_A": 0.12, "cell_moment_muB": {"r²SCAN+rVV10": 1.0, "HSE06+rVV10": 1.0, "rev-vdW-DF2": 1.0, "RPBE": 1.0}, "highest_filled_and_lowest_empty_level_from_the_upper_vacuum_eV": {"r²SCAN+rVV10": [-5.75, -5.4], "HSE06+rVV10": [-6.01, -5.35]}, "energy_of_bending_the_sheet_alone_eV": 0.12}, "path": {"about": "From above to below, in r²SCAN+rVV10, without the finer mesh. Energies count from the landing from above, and the images' include the smearing's entropy.", "steps": [{"minimum_eV": 0.0, "height_A": 1.08, "nearest_neighbours_A": {"W": [3.23, 3.23, 3.23, 3.23, 3.23, 3.23]}}, {"hop": "climbed", "top_eV": 0.61, "images_height_A": [1.08, 0.63, -0.0, -0.58, -1.07], "images_eV": [0.0, 0.41, 0.61, 0.43, 0.0], "images_cell_moment_muB": [1.0, 1.0, 1.0, 1.0, 1.0]}, {"minimum_eV": 0.0, "height_A": -1.08, "nearest_neighbours_A": {"W": [3.23, 3.23, 3.23, 3.23, 3.23, 3.23]}}], "crosses_this_far_from_the_axis_A": 0.0}, "structures": {"about": "Cartesian positions in Å, from r²SCAN+rVV10, of the guest and of 24 of the sheet's atoms about its way.", "cell": [[14.265, 8.236, 0.0], [-14.265, 8.236, 0.0], [0.0, 0.0, 17.0]], "empty": ["W 3.11 -0.20 0.00", "S 4.69 -0.93 1.57", "S 4.69 -0.93 -1.57", "S -2.88 1.66 1.50", "S -2.88 1.66 -1.50", "W -1.35 2.82 0.00", "S -1.54 4.54 1.58", "S -1.54 4.54 -1.58", "W 1.37 2.82 0.00", "S 2.90 1.68 1.51", "S 2.90 1.68 -1.51", "S 1.55 4.55 1.58", "S 1.55 4.55 -1.58", "W -1.76 -2.60 0.00", "S -0.01 -3.35 1.51", "S -0.01 -3.35 -1.51", "W 1.73 -2.59 0.00", "S 3.15 -3.60 1.57", "S 3.15 -3.60 -1.57", "S -3.16 -3.61 1.58", "S -3.16 -3.61 -1.58", "S -4.70 -0.94 1.58", "S -4.70 -0.94 -1.58", "W -3.11 -0.24 0.00"], "landing_from_above": ["Y 0.00 0.00 1.06", "W 3.03 -0.16 -0.04", "S 4.65 -0.91 1.54", "S 4.68 -0.92 -1.58", "S -2.83 1.63 1.57", "S -2.95 1.70 -1.55", "W -1.38 2.71 -0.04", "S -1.54 4.49 1.54", "S -1.55 4.51 -1.58", "W 1.38 2.71 -0.04", "S 2.82 1.63 1.57", "S 2.95 1.70 -1.55", "S 1.54 4.49 1.54", "S 1.55 4.51 -1.58", "W -1.65 -2.55 -0.04", "S 0.00 -3.26 1.57", "S 0.00 -3.40 -1.55", "W 1.65 -2.55 -0.04", "S 3.12 -3.58 1.54", "S 3.14 -3.60 -1.58", "S -3.12 -3.58 1.54", "S -3.14 -3.60 -1.58", "S -4.65 -0.91 1.54", "S -4.68 -0.92 -1.58", "W -3.03 -0.16 -0.04"], "top_of_the_path": ["Y 0.02 0.01 0.00", "W 3.11 -0.25 0.00", "S 4.71 -0.96 1.58", "S 4.71 -0.96 -1.58", "S -2.85 1.66 1.54", "S -2.85 1.66 -1.54", "W -1.35 2.81 0.00", "S -1.54 4.56 1.58", "S -1.54 4.56 -1.58", "W 1.34 2.82 0.00", "S 2.80 1.62 1.54", "S 2.80 1.62 -1.54", "S 1.52 4.56 1.58", "S 1.52 4.56 -1.58", "W -1.71 -2.56 0.00", "S 0.01 -3.30 1.54", "S 0.01 -3.30 -1.54", "W 1.76 -2.58 0.00", "S 3.18 -3.61 1.58", "S 3.18 -3.61 -1.58", "S -3.16 -3.59 1.57", "S -3.16 -3.59 -1.57", "S -4.69 -0.94 1.57", "S -4.69 -0.94 -1.57", "W -3.08 -0.20 0.00"]}, "run_times": ["relaxation with r²SCAN+rVV10 in our DFT code (3 atoms): 5 s on 8 vCPUs (AMD EPYC).", "starting structures, relaxed by the learned potential PET-MAD-S 1.6 (74 atoms): 61 s on 4 vCPUs (AMD EPYC).", "r²SCAN+rVV10 relaxations in our DFT code, with searches for lower electronic states, 22 runs (74 to 75 atoms): 188 to 836 s each on 16 vCPUs (AMD EPYC, AMD EPYC 9755, Intel Xeon).", "a search for resting places and paths, by the learned potential PET-MAD-S 1.6 (75 atoms): 1,340 s on 8 vCPUs (AMD EPYC).", "r²SCAN+rVV10 climbing elastic band in our DFT code, with a search for lower electronic states at its top, 3 runs (75 atoms): 821 to 1,877 s each on 16 vCPUs (AMD EPYC, AMD EPYC 9755, Intel Xeon).", "single points in our DFT code, with searches for lower electronic states, by r²SCAN+rVV10, rev-vdW-DF2, RPBE, 4 runs (1 to 75 atoms): 49 to 724 s each on 16 vCPUs (AMD EPYC).", "HSE06+rVV10 single point in our DFT code, started from r²SCAN+rVV10's, with searches for lower electronic states, 2 runs (75 atoms): 49 to 60 s each on one H100.", "single points in our DFT code, with searches for lower electronic states, by r²SCAN+rVV10 (74 atoms): 317 s on 16 vCPUs (Intel Xeon).", "HSE06+rVV10 single point in our DFT code, started from r²SCAN+rVV10's, with searches for lower electronic states, 2 runs (1 to 74 atoms): 14 to 67 s each on one H200.", "r²SCAN+rVV10 relaxation of the solid metal in our DFT code (2 atoms): 35 s on 8 vCPUs (AMD EPYC)."]}